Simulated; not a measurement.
{"formula": "La4O3N", "space_group": "Cmmm", "property": "optical response and colour of a metal", "method": {"name": "r²SCAN", "program": "dft", "known_error": "In our tests on 21 metals, its reflectance near 633 nm missed the measured one by 4 percentage points in the median, but by 19 to 28 in copper, TiN and AuAl₂, and in an earlier test by 38 in VN."}, "notes": ["The spectrum is that of independent particles, without local fields or spin–orbit coupling. The free electrons' damping isn't calculated, but taken as 0.1 eV. The transitions between bands are smeared by 0.1 eV, and their lifetimes, which would smooth peaks and dips, are left out.", "A reflectance is a flat surface's at normal incidence, and the colour is that of its mirror reflection in daylight. They and ε are means over polarisations. The film is free-standing and has that mean ε, and the sunlight is AM1.5G. The sphere is far smaller than the wavelength, and a value for a range is a mean over photon energy. The dip is the lowest clear local minimum from 390 to 750 nm, and its place is only rough.", "r²SCAN misplaces the f levels of La, so the transitions from or to them are unreliable.", "The lowest plasmon is taken as the first energy at which ε₁ rises through zero with an ε₂ under 2, or under 5 if that zero is sharp. The strongest peak of energy loss can lie far higher."], "caution": "The crystal's structure or ground state is in some doubt; see the notes after the results.", "values": {"unscreened_plasma_energy_of_free_electrons_eV": 5.39, "least_unscreened_plasma_energy_over_polarisations_eV": 5.18, "polarisation_of_plasmon_and_onset": "none, as they are those of the mean ε", "lowest_plasmon_eV": 2.56, "interband_onset_eV": null, "width_of_clear_window_above_plasmon_eV": 0.34, "reflectance_percent": {"450 nm": 4, "550 nm": 60, "633 nm": 77, "650 nm": 80}, "permittivity_at_633_nm": {"ε1": -4.1, "ε2": 1.4}, "dip_in_reflectance": {"wavelength_nm": 450, "reflectance_percent": 4}, "interband_ε2": {"0.5 eV": 13, "0.75 eV": 3.1, "1 eV": 1.0, "1.25 eV": 0.43, "1.5 eV": 0.23, "2 eV": 1.0, "3 eV": 1.3, "5 eV": 1.7}, "plasmonic_quality_−ε1/ε2_at_633_nm": 2.9, "colour_CIELAB": {"L*": 81, "a*": -1, "b*": 79, "C*": 79}, "sunlight_absorbed_by_an_opaque_piece_percent": 28, "daylight_through_a_10_nm_film_percent": 86, "width_of_hyperbolic_range_eV": 0.0, "absorption_of_a_small_sphere_in_water_um2_per_um3": {"400 to 700 nm": 52, "700 to 1350 nm": 3.8}, "mean_interband_ε2_from_800_to_2500_nm": 2.3}, "structure": {"cell": {"a": 7.335, "b": 10.356, "c": 3.666}, "sites": [["La", "4g", 0.2465, 0, 0], ["La", "4j", 0, 0.2476, 0.5], ["O", "2c", 0.5, 0, 0.5], ["O", "4e", 0.25, 0.25, 0], ["N", "2d", 0, 0, 0.5]], "relaxed_in": "r²SCAN", "starting_structure": "a guess, made by putting other elements into another crystal's structure, and relaxing or resizing it with learned potentials"}, "ground_state": {"method": "r²SCAN", "program": "dft", "energy_above_hull_meV_per_atom": 3, "magnetic_order": "none"}, "notes_on_the_results": {"notes": ["The free electrons' plasma energy is 5.39 eV (5.2 along a, 5.3 along b and 5.6 along c). With the transitions between bands, the lowest plasmon lies at 2.56 eV, where the mean ε₁ rises through zero and ε₂, with the free electrons' part, is 0.85. By axis, the lowest plasmons are: 2.55 eV along a, 2.57 eV along b and 2.55 eV along c.", "Up to 8 eV, the mean ε₂ of the transitions between bands has local peaks of 1.0 at 2.1 eV, 3.4 at 3.4 eV, 3.8 at 5.5 eV and 7.8 at 7.4 eV. It is already over 1 at 0.3 eV, the lowest energy that is looked at, so no onset is given. But it falls under 1 higher up. Counting only energies below 5 eV, it stays there longest from 1.01 eV, and that stretch ends at 1.97 eV. It stays under 1 from the plasmon up to 2.90 eV, which is a clear window of 0.34 eV.", "Between 0.5 and 5 eV, a small sphere of it in water absorbs with its most prominent peak at 2.04 eV, where its cross-section for each volume is 159 μm² per μm³ and ε is −3.4 + 1.3i. The sphere's plasmon needs ε₁ near −3.5 and a small ε₂.", "The remaining notes are on the crystal's structure and ground state.", "Learned potentials relaxed some other structures of this formula and put them higher, and DFT didn't calculate them, so one may still be lower."]}, "run_times": {"this_property": ["r²SCAN single point with independent-particle optics (8 atoms, 432 k-points, 216-point k-mesh for the optics, 125 bands, k·p interpolation between the k-points): 80 s on 4 vCPUs (AMD EPYC)."]}}